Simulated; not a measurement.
{"formula": "CsCaSbI6", "space_group": "P312", "property": "Mössbauer parameters", "of": {"nucleus": "121Sb"}, "method": {"name": "r²SCAN+rVV10", "program": "dft", "known_error": "In our tests its isomer shifts missed 16 measured ones by 0.5 mm/s on average, and its quadrupole couplings missed 83 measured ones of various elements, three of them Sb's, by 10% in the median."}, "notes": ["The parameters are for atoms at rest. Velocities are for the γ ray of 37.13 keV. The coupling is eQVzz, for the ground level's tabulated quadrupole moment Q of −543 mb (Stone, IAEA, INDC(NDS)-0833, 2021).", "The isomer shift is against InSb, from the density at the nucleus by a straight line that is fitted to the measured shifts of 16 sites. In our tests that line put InSb itself at +0.47 mm/s, and not at zero. How well it ranks similar crystals hasn't been tested.", "Spin–orbit coupling is left out, which can move the gradients at and beside Sb and I. In our tests it moved some heavy elements' by next to nothing, and Bi's in Bi₂Se₃ by over half.", "The remaining notes are on the crystal's structure and ground state.", "The gap of a halide in r²SCAN+rVV10 is typically 25 to 35% too narrow, by our tests.", "With spin–orbit coupling a gap in r²SCAN+rVV10 is usually too narrow, so it needn't be nearer the real one than the gap without."], "structure": {"cell": {"a": 7.947, "c": 8.115}, "sites": [["Cs", "1a", 0, 0, 0], ["Ca", "1d", "1/3", "2/3", 0.5], ["Sb", "1f", "2/3", "1/3", 0.5], ["I", "6l", 0.3806, 0.008, 0.7215]], "relaxed_in": "r²SCAN+rVV10", "starting_structure": "a calculated one from the Alexandria database"}, "values": {"sites": {"Sb": {"isomer_shift_mm_per_s": -8.56, "quadrupole_coupling_mm_per_s": 0.29, "Vzz_1e21_V_per_m2": -0.66, "asymmetry": 0, "Vzz_axis": "along c"}}}, "ground_state": {"method": "r²SCAN+rVV10", "program": "dft", "energy_above_hull_meV_per_atom": 63, "magnetic_order": "none"}, "notes_on_the_results": {"notes": ["By Löwdin's projections, Sb's valence shell holds 1.98 s and 2.37 p electrons, of which the p orbital along the axis of Vzz holds 0.79 electrons, and the two across it 0.79 each on average. These counts move charge from anions to cations, so they compare only between sites with like neighbours, and to about 0.03 electron. In our tests an imbalance of under 0.2 electron followed the gradient poorly. In a few test crystals an s electron was worth about −19 mm/s of shift, and a p electron +1."]}, "run_times": {"this_property": ["r²SCAN+rVV10 single point with electric field gradients (9 atoms, 5×5×5 k-mesh): 30 s on 4 vCPUs (AMD EPYC).", "r²SCAN+rVV10 single point (9 atoms, 5×5×5 k-mesh): 86 s on 4 vCPUs (Intel Xeon).", "Together these used 7.7 vCPU-minutes."]}}